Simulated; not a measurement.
{"formula": "YRh4O8", "space_group": "R-3m", "property": "orbital make-up of the electronic states", "method": {"name": "r²SCAN, with Löwdin's projections of the states", "program": "our DFT code", "known_error": "In our tests on 61 crystals, our DFT code and VASP agreed within 0.05 eV on a centre and 1 point on a share nine times in ten, but another choice of orbitals often changes a share by 10 to 60% of itself, and typically moves a centre by 0.1 eV, or by 0.3 for an early metal's d and 0.7 for a metal's p."}, "notes": ["Our DFT code projects the states on free atoms' orbitals, made orthogonal by Löwdin's method, and our own script averages over energy, so counts and shares are approximate.", "A shell's centre is the mean energy of the middle 80% of its filled states, over all its element's atoms, and its marks are the means around their 10% and 90% points. Its count includes its share of the bonds, so a formally empty shell has one too.", "What a shell has below the lowest energy that is counted, as in the 2s bands of N, O and F, is left out, so its count can be short.", "Energies are from the Fermi level, and states are counted down to −12 eV. A shell may have gaps between its marks, so its centre is a mean and needn't be a level. Weight in a distant band can pull a mark far out, and the centre too.", "Densities of states are of both spins, and are converged to about 5%, except beside narrow peaks and in dips. Those at the Fermi level are averaged over about 0.1 eV, so beside a steep edge they take in its tail.", "The rest of the states lies in shells that aren't named, such as most elements' outer s, or in no orbital, as between the atoms. Most metals' empty p shells aren't projected on, so their neighbours' counts and shares take in part of that weight.", "The d shell of Y is wide enough to take in part of the neighbours' states, so its weight in the filled states and at the Fermi level can be too high.", "The remaining notes are on the crystal's structure and ground state.", "Without a U, r²SCAN can turn an insulating oxide or halide with moments into a metal.", "r²SCAN can give a metal moments that are too large, or that the real one lacks, and can choose the wrong order."], "caution": "The crystal's structure or ground state is in some doubt; see the notes after the results.", "structure": {"cell": {"a": 6.14, "c": 15.187}, "sites": [["Y", "3a", 0, 0, 0], ["Rh", "3b", 0, 0, 0.5], ["Rh", "9d", 0.5, 0, 0.5], ["O", "6c", 0, 0, 0.2264], ["O", "18h", 0.1656, 0.8344, 0.0984]], "relaxed_in": "r²SCAN", "starting_structure": "a calculated one from the Alexandria database"}, "values": {"filled_shells": {"Y 4d": {"electrons_per_atom": 1.2, "centre_eV": -4.8, "lower_mark_eV": -6.7, "upper_mark_eV": -1.7}, "Rh 4d": {"electrons_per_atom": 7.2, "centre_eV": -2.84, "lower_mark_eV": -6.6, "upper_mark_eV": -0.6}, "O 2p": {"electrons_per_atom": 4.8, "centre_eV": -4.62, "lower_mark_eV": -6.7, "upper_mark_eV": -1.4}}, "states_at_the_fermi_level_per_eV_per_atom": 0.083, "mean_states_per_eV_per_atom_in_ranges_from_the_fermi_level": {"−1.5 to 0 eV": 0.92, "−0.3 to 0 eV": 0.36, "0 to 0.3 eV": 0.22, "0 to 1.5 eV": 0.051}, "shares_at_the_fermi_level_percent": {"Rh 4d": 60, "O 2p": 38, "the rest": 2}, "states_at_the_fermi_level_per_eV_per_atom_of_its_element": {"Y 4d": 0.004, "Rh 4d": 0.16, "O 2p": 0.051}}, "ground_state": {"method": "r²SCAN", "program": "our DFT code", "energy_above_hull_meV_per_atom": 100, "magnetic_order": "ferromagnetic", "kind_of_order_is_decided_in_this_method": false}, "notes_on_the_results": {"notes": ["Within 1.5 eV of the Fermi level the density of states, per eV and atom and averaged over about 0.1 eV, is highest (1.51) at −0.80 eV. It stays above half of that from −1.48 to −0.43 eV. Unaveraged, it is under 0.002, as in a gap or a very light band, from about +0.33 to +1.57 eV.", "The remaining notes are on the crystal's structure and ground state.", "The magnetic order is undecided, since a rougher run with opposed spins, which are slight within the atomic spheres, ended near or below parallel spins and wasn't followed up."]}, "run_times": {"this_property": ["Our DFT code, r²SCAN single point with density of states (13 atoms, 7×7×7 k-mesh, 13×13×13 k-mesh for the density of states, spin-polarised): 39 s on 16 vCPUs (AMD EPYC)."]}}